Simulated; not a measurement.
{"series": "Guests making the same hops into vacancies of amorphous Cu₅₀Ta₅₀, in which only the guest changes", "guest": "La", "host": "amorphous Cu₅₀Ta₅₀", "what": "One La atom on a site of Cu or Ta, hopping into a vacancy of that site's element beside it. A real glass needn't diffuse by vacancies, which can close up, above all when it's warm.", "method": "Plane-wave PAW DFT in our DFT code, in neutral cells at the host's own lattice, with a Gaussian smearing of 0.1 eV and no vibrational terms. r²SCAN relaxed the atoms to about 0.025 eV/Å, and ran climbing-image elastic bands to 0.06, at the one k-point (¼, ¼, ¼) and without the program's default test that a top has only one unstable direction. Its energies are single points with a search for lower electronic states, on a shifted 2×2×2 mesh, with a smooth cutoff centred on 510 eV, and are extrapolated to no smearing. PBEsol and RPBE have the same structures, scaled to the host's volume in that functional, with no relaxation or search of their own, so a very low barrier can come out negative. They start from r²SCAN's state, or for a foreign guest from V to Ni afresh, with a moment on it.", "search": "The learned potential PET-MAD-S 1.6 tried 24 random vacancies, each with up to three of its nearest like atoms. 12 stayed open at both ends of a hop with a barrier, and each took its easiest such hop. r²SCAN ran 10 of them for the host's own atom, and these are among those that it confirmed. So they aren't a fair sample of all its sites, and probably favour that atom over a guest. A guest starts from that atom's band. The potential also relaxed three bowed paths for it, and r²SCAN ran the lowest that went another way, if that was about as low. Other neighbours' hops, and the vacancy's way back round the guest, weren't tried.", "definitions": "The substitution energy is that of exchanging a host atom for the guest, with both elements as reservoirs. It and the binding count from any lower state to which the host relaxed once its atom was put back (host_settled_by_eV). A vacancy's formation energy is against its own element too. The binding is positive where the guest makes the vacancy cheaper to form. The barrier is the path's top over its start. The activation over the host's own atom is the guest's barrier, less that atom's on the same hop and less the binding. An element's reference is its crystal, relaxed in each functional: double hexagonal close-packed La; face-centred cubic Cu; body-centred cubic Ta. A rate is (kT/h) exp(−barrier/kT), with that prefactor assumed, for a guest that is already at the start. It ignores the hop back, and so is no rate of diffusion. Neighbours lie within 0.45 Å of the sum of the two covalent radii. Charges and volumes are Bader's, and are null where the program warned of unstable basins at or beside the guest, and for Be, whose charges proved erratic. Moments are Hirshfeld's, and in a host that is otherwise no magnet a small one on the cell alone may be an artefact. atoms_near lists those within 3.6 Å of the guest, by their x, y and z from it in Å. band is at the one k-point, and gives each image's distance of the guest from its start in Å, and its energy in eV. Of the other bands, an unfinished one was usually stopped as too high, so its top is no saddle, and one to no well ends under 0.05 eV below its top. band's_warnings are the program's own codes. estimated_change_at_a_relaxed_volume_eV comes from the pressures and the bulk modulus, and isn't included in any value.", "lab_check": "This missed its check. In 14 cases in glasses of metals alone, changes between guests in the main method's mean activation over the host's own atom were set against those in measured activation energies of diffusion (Hahn et al., 1987; Dörner and Mehrer, 1991; Sharma et al., 1994; Faupel et al., 2003). They were off by a mean of 0.28 eV, or 99% of their measured size, and 3 of the 6 over 0.3 eV had the right sign. No barrier, binding, substitution energy or vacancy's energy was checked by itself.", "known_errors": "Sites differ, and one guest's barriers in one host scatter by a median 60% of their mean. A missed path leaves a barrier too high. Twice as many bowed paths from another seed moved 48 barriers by a mean of 0.000 eV (0.0% of their mean size). Going from the one k-point to the mesh moved 1309 barriers of voids and vacancies by a mean of 0.05 eV (5% of their mean size), and a 3×3×3 mesh then moved 16 voids' barriers by a mean of 0.02 eV (1% of their mean size). VASP's r²SCAN, on the same structures, differed from 23 barriers by a mean of 0.005 eV (0.5% of their mean size). The test of a top's order left 13 voids' barriers unchanged, 12 of them in metallic glasses. Three more, in trial cells of nitrides, gave no comparison, as the repeat found a lower start. No larger cell was tried.", "the_host": {"cells": "3 periodic cells with no surface, chosen from four or five for a low energy and no strong Bragg peak, though so small a cell can be partly ordered or demixed. Learned potentials quenched them from the melt (NEP89, under 1 GPa, at about 2 K/ps; PET-MAD-S 1.6 at about 50 K/ps). The learned PET-MAD-S 1.6 annealed each briefly and kept whichever of 550 or more local disturbances, swaps of unlike atoms among them, lowered it, and r²SCAN relaxed it to about zero stress. Such a glass can still settle further, and a deposited film can be more porous, less pure or crystalline.", "atoms_in_a_cell": {"Cu": 50, "Ta": 50}, "in_r²SCAN_without_spin": {"density_g_cm3": 13.54, "one_cell's_rough_bulk_modulus_GPa": 190, "states_at_the_Fermi_level_per_eV_and_atom": 0.66}}, "over_the_hops": {"on_Cu_sites": {"substitution_energy_eV": {"count": 2, "mean": {"r²SCAN": 2.43, "PBEsol": 2.19, "RPBE": 2.18}, "r²SCAN's_range": [2.38, 2.48], "r²SCAN's_standard_error": 0.05, "methods'_agreement_beyond_0.05_eV": {"on_each_member's_sign": {"agree": 2, "disagree": 0}, "on_each_pair's_order": {"agree": 0, "disagree": 0, "too_close_to_tell": 1}}}, "binding_to_the_vacancy_eV": {"count": 2, "mean": {"r²SCAN": 1.11, "PBEsol": 1.08, "RPBE": 1.0}, "r²SCAN's_range": [-0.12, 2.34], "r²SCAN's_standard_error": 1.23, "methods'_agreement_beyond_0.05_eV": {"on_each_member's_sign": {"agree": 2, "disagree": 0}, "on_each_pair's_order": {"agree": 1, "disagree": 0}}}, "barrier_eV": {"count": 1, "mean": {"r²SCAN": 0.18, "PBEsol": 0.23, "RPBE": 0.1}, "methods'_agreement_beyond_0.05_eV": {"on_each_member's_sign": {"agree": 1, "disagree": 0}}}, "activation_over_the_host's_own_atom_eV": {"count": 1, "mean": {"r²SCAN": -0.84, "PBEsol": -0.77, "RPBE": -0.74}, "methods'_agreement_beyond_0.05_eV": {"on_each_member's_sign": {"agree": 1, "disagree": 0}}}}, "on_Ta_sites": {"substitution_energy_eV": {"count": 2, "mean": {"r²SCAN": 1.87, "PBEsol": 1.65, "RPBE": 1.68}, "r²SCAN's_range": [1.37, 2.37], "r²SCAN's_standard_error": 0.5, "methods'_agreement_beyond_0.05_eV": {"on_each_member's_sign": {"agree": 2, "disagree": 0}, "on_each_pair's_order": {"agree": 1, "disagree": 0}}}, "binding_to_the_vacancy_eV": null, "barrier_eV": null, "activation_over_the_host's_own_atom_eV": null}}, "hops": [{"hop": 1, "cell": 1, "between_sites_of": "Cu", "no_barrier": "From both sites the guest relaxed to within 1 Å of one place, so it makes no hop between them.", "doubts": ["At the start, the guest lies over 1 Å from its place in the hop of the host's own atom."], "substitution_energy_eV": {"r²SCAN": 2.38, "PBEsol": 2.18, "RPBE": 2.07}, "binding_to_the_vacancy_eV": {"r²SCAN": 2.34, "PBEsol": 2.25, "RPBE": 2.13}, "barrier_of_the_host's_own_atom_eV": {"r²SCAN": 0.41, "PBEsol": 0.36, "RPBE": 0.22}, "vacancy's_formation_energy_with_no_guest_eV": {"r²SCAN": 1.81, "PBEsol": 1.83, "RPBE": 1.63}, "in_r²SCAN": {"with_no_vacancy": {"distance_from_the_site_Å": 0.9, "neighbours": {"Cu": {"count": 5, "shortest_Å": 2.62, "mean_Å": 2.99}, "Ta": {"count": 11, "shortest_Å": 2.9, "mean_Å": 3.35}}, "charge_e": 0.78, "volume_Å³": 20.2, "moment_μB": 0.0}, "at_the_start": {"neighbours": {"Cu": {"count": 4, "shortest_Å": 3.11, "mean_Å": 3.3}, "Ta": {"count": 14, "shortest_Å": 2.78, "mean_Å": 3.44}}, "charge_e": 0.81, "volume_Å³": 21.0, "moment_μB": 0.0, "atoms_near": "Ta 1.91 -1.40 1.45; Ta -2.82 0.60 -0.15; Ta 1.85 -1.19 -2.07; Ta -1.52 1.78 2.00; Cu -1.12 1.49 -2.49; Ta 2.70 1.49 0.53; Cu -1.22 2.86 -0.53; Ta -1.26 -1.27 -2.71; Cu 0.68 3.06 0.98; Ta 0.28 -3.30 -0.82; Ta -2.40 -0.98 2.35; Ta -2.61 -2.35 -0.54"}}}, {"hop": 2, "cell": 1, "between_sites_of": "Ta", "no_barrier": "From both sites the guest relaxed to within 1 Å of one place, so it makes no hop between them.", "no_binding": "The guest's places with and without the vacancy are 1.4 Å apart, so the difference between two sites might count as binding.", "doubts": ["At the start, the guest lies over 1 Å from its place in the hop of the host's own atom."], "substitution_energy_eV": {"r²SCAN": 2.37, "PBEsol": 2.09, "RPBE": 2.12}, "barrier_of_the_host's_own_atom_eV": {"r²SCAN": 0.62, "PBEsol": 0.58, "RPBE": 0.61}, "vacancy's_formation_energy_with_no_guest_eV": {"r²SCAN": 2.24, "PBEsol": 2.27, "RPBE": 2.0}, "in_r²SCAN": {"with_no_vacancy": {"distance_from_the_site_Å": 0.3, "neighbours": {"Cu": {"count": 4, "shortest_Å": 2.74, "mean_Å": 2.81}, "Ta": {"count": 10, "shortest_Å": 2.7, "mean_Å": 3.17}}, "charge_e": 0.64, "volume_Å³": 19.4, "moment_μB": 0.0}, "at_the_start": {"neighbours": {"Cu": {"count": 8, "shortest_Å": 2.71, "mean_Å": 3.17}, "Ta": {"count": 12, "shortest_Å": 3.01, "mean_Å": 3.6}}, "charge_e": 1.19, "volume_Å³": 20.5, "moment_μB": 0.0, "atoms_near": "Cu 0.65 0.21 -2.62; Cu 1.85 -1.14 1.76; Cu -0.23 0.15 2.80; Ta -1.97 1.55 -1.67; Ta -2.40 1.56 1.02; Ta 2.70 -1.33 -0.87; Cu 0.65 2.47 -1.97; Cu -0.36 -2.24 2.42; Ta 0.60 -3.28 0.20; Cu -1.55 -2.72 -1.30; Cu -2.44 -0.74 2.27; Ta -3.37 -0.89 -0.67"}}}, {"hop": 3, "cell": 2, "between_sites_of": "Ta", "no_barrier": "From both sites the guest relaxed to within 1 Å of one place, so it makes no hop between them.", "no_binding": "The guest's places with and without the vacancy are 2.0 Å apart, so the difference between two sites would count as binding.", "doubts": ["At the start, the guest lies over 1 Å from its place in the hop of the host's own atom."], "substitution_energy_eV": {"r²SCAN": 1.37, "PBEsol": 1.21, "RPBE": 1.23}, "barrier_of_the_host's_own_atom_eV": {"r²SCAN": 0.22, "PBEsol": 0.18, "RPBE": 0.2}, "vacancy's_formation_energy_with_no_guest_eV": {"r²SCAN": 2.41, "PBEsol": 2.34, "RPBE": 2.19}, "in_r²SCAN": {"with_no_vacancy": {"distance_from_the_site_Å": 0.5, "neighbours": {"Cu": {"count": 10, "shortest_Å": 2.63, "mean_Å": 3.18}, "Ta": {"count": 8, "shortest_Å": 2.98, "mean_Å": 3.36}}, "charge_e": 0.98, "volume_Å³": 19.7, "moment_μB": 0.0}, "at_the_start": {"neighbours": {"Cu": {"count": 6, "shortest_Å": 2.62, "mean_Å": 2.99}, "Ta": {"count": 11, "shortest_Å": 3.05, "mean_Å": 3.57}}, "charge_e": 1.16, "volume_Å³": 20.4, "moment_μB": 0.0, "atoms_near": "Cu 1.91 -1.50 0.98; Cu -0.67 2.45 0.84; Cu -1.22 2.04 -1.52; Cu 1.63 1.54 1.74; Ta 0.24 -2.80 -1.20; Ta -1.29 -0.42 -2.80; Ta -0.94 -2.54 1.63; Cu 0.72 -0.61 3.10; Ta -2.56 -2.00 -0.79; Ta 1.45 3.05 -0.87; Ta -3.46 0.77 -0.58"}}}, {"hop": 4, "cell": 3, "between_sites_of": "Cu", "doubts": ["Some of these results are doubtful; see the notes after them."], "barrier_eV": {"r²SCAN": 0.18, "PBEsol": 0.23, "RPBE": 0.1}, "end_over_start_eV": {"r²SCAN": -0.26, "PBEsol": -0.18, "RPBE": -0.39}, "substitution_energy_eV": {"r²SCAN": 2.48, "PBEsol": 2.2, "RPBE": 2.3}, "binding_to_the_vacancy_eV": {"r²SCAN": -0.12, "PBEsol": -0.1, "RPBE": -0.13}, "activation_over_the_host's_own_atom_eV": {"r²SCAN": -0.84, "PBEsol": -0.77, "RPBE": -0.74}, "barrier_of_the_host's_own_atom_eV": {"r²SCAN": 1.14, "PBEsol": 1.1, "RPBE": 0.97}, "vacancy's_formation_energy_with_no_guest_eV": {"r²SCAN": 0.45, "PBEsol": 0.48, "RPBE": 0.47}, "log10_of_the_hop's_rate_per_s": {"100 °C": {"r²SCAN": 10.5, "PBEsol": 9.8, "RPBE": 11.6, "spread": 1.8}, "400 °C": {"r²SCAN": 11.8, "PBEsol": 11.4, "RPBE": 12.4, "spread": 1.0}}, "in_r²SCAN": {"with_no_vacancy": {"distance_from_the_site_Å": 0.5, "neighbours": {"Cu": {"count": 8, "shortest_Å": 2.68, "mean_Å": 2.98}, "Ta": {"count": 8, "shortest_Å": 2.74, "mean_Å": 3.33}}, "charge_e": 0.69, "volume_Å³": 19.4, "moment_μB": 0.0}, "at_the_start": {"neighbours": {"Cu": {"count": 7, "shortest_Å": 2.71, "mean_Å": 2.92}, "Ta": {"count": 8, "shortest_Å": 2.73, "mean_Å": 3.32}}, "charge_e": 0.59, "volume_Å³": 19.5, "moment_μB": 0.0, "atoms_near": "Cu -0.27 0.67 -2.61; Cu -0.96 -2.42 0.74; Cu 1.82 1.45 1.40; Ta -2.58 -0.18 -0.87; Ta 2.03 -1.50 1.17; Ta -1.75 0.41 2.20; Cu 1.71 1.95 -1.17; Ta 1.74 -1.07 -2.20; Cu 0.68 -0.22 2.96; Cu -0.78 -2.43 -1.73; Ta -0.73 2.96 -0.98; Cu -2.43 2.14 0.69"}, "at_the_top": {"neighbours": {"Cu": {"count": 7, "shortest_Å": 2.62, "mean_Å": 3.02}, "Ta": {"count": 8, "shortest_Å": 2.65, "mean_Å": 3.27}}, "charge_e": 0.71, "volume_Å³": 19.9, "moment_μB": 0.0, "atoms_near": "Cu -0.86 1.11 -2.21; Cu -1.42 -1.92 1.14; Ta 1.73 -1.03 1.72; Ta 1.67 0.15 -2.25; Cu -1.47 -1.95 -1.44; Cu 1.31 1.89 1.74; Ta -2.89 0.37 -0.44; Cu 1.45 2.50 -0.83; Ta -1.90 0.85 2.43; Ta -1.04 3.19 -0.45; Cu 0.37 0.27 3.39; Ta 3.34 0.77 0.18"}, "moving_most_across_the_top": "the guest", "at_the_end": {"neighbours": {"Cu": {"count": 7, "shortest_Å": 2.63, "mean_Å": 3.22}, "Ta": {"count": 12, "shortest_Å": 2.71, "mean_Å": 3.47}}, "charge_e": 0.79, "volume_Å³": 20.2, "moment_μB": 0.0}, "jump_Å": 1.91, "neighbours_left_behind": 4, "other_atoms_that_moved_over_1_Å": ["Ta 1.2", "Cu 1.0"], "band": [[0.0, 0.0], [0.2, 0.13], [0.7, 0.25], [1.2, 0.2], [1.5, 0.17], [1.8, 0.0], [1.9, -0.1], [1.9, -0.14]], "moved_with_spin": false, "rise_in_the_cell's_pressure_from_start_to_top_GPa": 0.4, "estimated_change_at_a_relaxed_volume_eV": {"barrier": -0.02}}, "notes_on_the_results": {"doubts": ["At the end, the guest lies over 1 Å from its place in the hop of the host's own atom."]}}], "run_times": ["r²SCAN relaxations and elastic bands in our DFT code, for a hop into a vacancy, 3 runs (99 atoms): 32 to 36 s each on one H200.", "searches for lower electronic states, and single points in r²SCAN, PBEsol and RPBE, in our DFT code, 6 runs (99 to 100 atoms): 49 to 163 s each on one H200.", "a search for paths on the learned potential PET-MAD-S 1.6, 4 runs (99 atoms): 38 to 603 s each on 4 vCPUs (AMD EPYC).", "r²SCAN relaxations and elastic bands in our DFT code, for a hop into a vacancy, 5 runs (99 atoms): 18 to 49 s each on one H100.", "searches for lower electronic states, and single points in r²SCAN, PBEsol and RPBE, in our DFT code, 9 runs (99 to 100 atoms): 55 to 158 s each on one H100.", "r²SCAN relaxations in our DFT code, of a guest on the host's site, 4 runs (100 atoms): 236 to 401 s each on 8 vCPUs (AMD EPYC, Intel Xeon).", "r²SCAN relaxation of an element's crystal in our DFT code, 3 runs (1 to 4 atoms): 9 to 338 s each on 8 vCPUs (AMD EPYC).", "PBEsol relaxation of an element's crystal in our DFT code, 3 runs (1 to 4 atoms): 7 to 19 s each on 8 vCPUs (AMD EPYC).", "RPBE relaxation of an element's crystal in our DFT code, 3 runs (1 to 4 atoms): 8 to 20 s each on 8 vCPUs (AMD EPYC)."]}